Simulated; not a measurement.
{"formula": "AcAl(PO4)2", "space_group": "C2/m", "property": "refractive index and optical absorption", "method": {"name": "r²SCAN by independent particles, moved to HSE06's gap, without excitons, local fields, phonons or spin–orbit coupling", "program": "dft", "known_error": "In our tests on 54 crystals with direct gaps over 1.2 eV, it missed the refractive index measured below the gap by 3% on average, while Abbe numbers were about a quarter too high, and absorption near the edge was often only half the measured."}, "notes": ["The onsets share the error of HSE06's gap. In our tests on 19 crystals other than halides to which it gave over 6 eV, HSE06 missed the measured gap, mostly an edge of absorption, by 0.65 eV on average, and was usually too narrow.", "The remaining notes are on the crystal's structure and ground state.", "The gap in r²SCAN is typically 20 to 30% too narrow, by our tests."], "values": {"refractive_index_at_long_wavelengths": 1.68, "electronic_permittivity": 2.81, "refractive_index_at_589_nm": 1.69, "refractive_index_at_589_nm_by_polarisation": {"at 10° from a": 1.67, "along b": 1.68, "at 15° from c": 1.71}, "birefringence_at_long_wavelengths": 0.037, "birefringence_at_589_nm": 0.038, "abbe_number": 80, "onset_of_direct_absorption_at_1_per_μm_eV": 7.8, "onset_above_band_gap_eV": 0.89, "onset_of_direct_absorption_at_10_per_μm_eV": 8.56, "direct_absorption_at_589_nm_per_μm": 0, "efficiency_of_an_ideal_solar_cell_0.5_μm_thick_by_direct_absorption_percent": 0.0}, "structure": {"cell": {"a": 8.018, "b": 5.112, "c": 7.297, "beta": 94.46}, "sites": [["Al", "2a", 0, 0, 0], ["Ac", "2c", 0, 0, 0.5], ["P", "4i", 0.3656, 0, 0.2075], ["O", "4i", 0.2233, 0, 0.0624], ["O", "4i", 0.3137, 0, 0.408], ["O", "8j", 0.0251, 0.2529, 0.8095]], "relaxed_in": "r²SCAN", "starting_structure": "a calculated one from the Alexandria database"}, "ground_state": {"method": "r²SCAN", "program": "dft", "energy_above_hull_meV_per_atom": 13, "magnetic_order": "none"}, "notes_on_the_results": {"notes": ["Every transition is moved up by 1.13 eV, which makes the least direct gap 6.92 eV, as in HSE06. That is also its band gap.", "The transition across r²SCAN's least direct gap, at Γ, is weak: its Kane energy 2|p|²/m is 0.25 eV, as a mean over polarisations. The first transition at that point whose mean Kane energy is 1 eV or more lies 1.50 eV higher.", "Direct absorption that is under 1 per μm, but can still matter in a thick piece, begins at the least direct gap of 6.92 eV.", "Some polarisation reaches 1 per μm at 7.65 eV, and at 8.09 eV all of them do, a spread of 0.44 eV. The first polarisation lies along b and the last along a, 90° apart.", "Up to 14 eV, the mean ε₂, smoothed by 0.1 eV, has peaks of 1.7 at 9.2 eV, 3.4 at 10.8 eV and 4.1 at 12.6 eV."]}, "run_times": {"this_property": ["HSE06 single point with band energies (12 atoms, 36 k-points, bands at 1 k-point): 13 s on 16 vCPUs (Intel Xeon).", "r²SCAN single point with independent-particle optics, 2 runs (12 atoms, 120 k-points): 25 s (1 k-point for the optics, 36 empty bands) and 4.9 min (49 empty bands, k·p interpolation between the k-points) on 4 vCPUs (Intel Xeon).", "Together these used 25 vCPU-minutes."]}}